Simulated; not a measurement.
{"formula": "BaBiCuSe3", "space_group": "P2_1/m", "property": "band gap", "method": {"name": "HSE06, without phonons or spin–orbit coupling, but for the values that name the coupling", "program": "dft", "known_error": "In our tests on 56 compounds of Tl, Pb or Bi, HSE06 without spin–orbit coupling missed the measured gap by 0.5 eV on average, and was usually too wide."}, "notes": ["HSE06's band edges were sought on its k-mesh, at points where the ground state's bands lie at or near their edges, and where its own levels pointed to a narrower gap. So a place that symmetry doesn't fix is usually taken from those bands, and is only rough.", "The change that spin–orbit coupling makes to the gap is from HSE06 made self-consistent with it.", "In our tests on 16 gaps under 4 eV, HSE06 with the coupling was 0.2 eV narrower than measured on average, and it can be 1 eV narrower in an ionic crystal.", "Coordinates of k are in the reciprocal axes of the conventional cell.", "The remaining notes are on the crystal's structure and ground state.", "The ground state's two gaps alone don't show whether spin–orbit coupling has inverted the bands."], "caution": "The crystal's structure or ground state is in some doubt; see the notes after the results.", "structure": {"cell": {"a": 8.942, "b": 4.189, "c": 9.164, "beta": 104.28}, "sites": [["Ba", "2e", 0.1844, 0.25, 0.2452], ["Bi", "2e", 0.6685, 0.25, 0.1574], ["Cu", "2e", 0.0721, 0.25, 0.5795], ["Se", "2e", 0.1084, 0.25, 0.8645], ["Se", "2e", 0.5568, 0.25, 0.8248], ["Se", "2e", 0.7912, 0.25, 0.4789]], "relaxed_in": "r²SCAN+rVV10", "starting_structure": "a calculated one from the Alexandria database"}, "values": {"band_gap_eV": 1.51, "gap_type": "indirect", "valence_top_at": "zone-boundary point k = (0, 0, 0.5)", "conduction_bottom_at": "zone-boundary point k = (0.5, 0, 0)", "least_direct_gap_eV": 1.55, "least_direct_gap_at": "near k = (0.53, 0, −0.21)", "band_gap_with_spin_orbit_eV": 0.91, "least_direct_gap_with_spin_orbit_eV": 0.94}, "ground_state": {"method": "r²SCAN+rVV10", "program": "dft", "energy_above_hull_meV_per_atom": 14, "band_gap_eV": 0.87, "band_gap_with_spin_orbit_eV": 0.32, "magnetic_order": "none"}, "notes_on_the_results": {"notes": ["The remaining notes are on the crystal's structure and ground state.", "The crystal lies 14 meV per atom above another structure of this formula, one built by analogy with a form of BaLaCuSe₃, in space group Pnma."]}, "run_times": {"this_property": ["HSE06 single point with band energies, 3 runs (12 atoms): from 17 s (12 k-points, bands at 4 k-points) to 29 s (48 k-points, bands at 3 k-points) on 16 vCPUs, summing to 72 s.", "HSE06+SOC single point with band energies (12 atoms, 30 k-points, bands at 2 k-points): 4.2 min on 16 vCPUs (AMD EPYC).", "Together these used 86 vCPU-minutes."]}}